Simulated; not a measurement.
{"film": "amorphous In–Ga–Zn oxide (In:Ga:Zn = 3:1:2)", "defect": "a proton", "series": "Protons in whole cells of amorphous In–Ga–Zn oxides, from film to film", "method": "Plane-wave PAW DFT in our DFT code, at the one k-point (¼, ¼, ¼) and at the film's own fixed lattice. r²SCAN found the structures, with the middle of a smooth cutoff at 330 eV in the searches and then at 540 eV. HSE06, DD-PBE0 and HISS are single points at those structures, at 510 eV. DD-PBE0 has 1/ε∞ = 0.26 of exact exchange, by the film's calculated ε∞, and HISS is a double range-separated hybrid. An even number of electrons was relaxed without spin, and then tested for a lower magnetic state in r²SCAN, but not in the hybrids. \"HSE06, relaxed\" has each structure converged again in HSE06. The search alone was at the k-point (½, ½, ½). A site is named by the metals about its O in the perfect film. The proton was relaxed from three starts on every O, and from more on the lower ones, with no anneal of the film. The hydride was relaxed in holes throughout the cell, and again about the lowest. A minimum or a hop wasn't kept if its atoms that move over 0.5 Å are 20 or more, and form a chain across the cell, and so join their own images. A glass can relax for good when it's disturbed. So at low or limiting minima the defect was undone and the film relaxed, and any gain of over 0.05 eV was added back there, and at each minimum that is nearer to that film than to the first. That test can miss a gain, so a low site may still owe some of its depth to one. It can also find a gain that a form hadn't taken, which puts that form too high. At −1, H was also searched throughout the cell as a hydroxyl beside two electrons that metals trap, mostly by drawing two metals together as the O between them made way. That search was at (¼, ¼, ¼), and passed over any form whose undoing left the glass itself lower. Each such form has its own correction for images. It had no hops, so how fast it arises is unknown. The table's energies are r²SCAN single points at 540 eV on the search's structures. An O's lowest minimum may also be one that the search for hops came upon, and the low sites were searched hardest. The cell's lowest were relaxed again at 540 eV. A linear fit of ours, of the hybrids' energies to interatomic distances, then picked any further minima of charge +1 that a hybrid might put under the lowest, and up to three of those were converged too. One was passed over if it lay in another relaxed film, or if its own or a neighbour's undoing showed a gain in r²SCAN, or by that fit one of over half its depth in a hybrid. No value is the fit's. A formation energy has the Fermi level at the same method's conduction edge, with the atoms at rest, counts O from ½O₂ and H from ½H₂, and has Kumagai and Oba's correction for a charge's images, as the mean over the cell's converged structures at that charge. The level is the Fermi level at which the lowest forms that were found at the two charges tie, wherever they lie in the cell. It's counted from that edge, so one in the gap is negative. Lengths, charges and harmonic wavenumbers are r²SCAN's. In, Ga and Zn count as bonded to O within 2.65, 2.35 and 2.5 Å, and to H within 2.45, 2.2 and 2.25. A bond to O is broken or made if it passes that by 0.15 Å on both sides.", "film's_making": "The film is modelled by 7 cubic, periodic and stoichiometric cells of 168 atoms, with no surface and no hydrogen of their own. A learned potential cooled each from a melt, at 10 K/ps from 1,900 to 700 K, at no pressure. 1 more of this film's cells was dropped for beginning to crystallise. r²SCAN relaxed the cells to zero pressure, though a cube keeps a shear stress of about 1 GPa, and aged them: it put a vacancy (neutral, and +2) or a proton at each O, or a hydride beside each metal atom, relaxed, undid that and relaxed again, and kept any form that was over 0.04 eV lower with no O–O or metal–metal bond. A wider search can still find lower ones. A sputtered or ALD film isn't made so, and its structure may differ.", "known_errors": "In six cells of different compositions, r²SCAN's search for the proton went on with more starts at every O and about 70% more hops, which lowered the lowest site in one, by 0.06 eV. An anneal by a learned potential, of 32 ps at up to 900 K, then led to a deeper site in two, by 0.12 and 0.18 eV (9 and 15% of the long-range barrier), or in all six, by up to 0.5, if changes that span the cell count. None of those cells was of lowered density. Some of a site's depth in a hybrid may be a gain of the film's that r²SCAN lacks. The remaining tests were of defects at single sites in such films. Forms in five compositions were relaxed again in cells eight times as large, in r²SCAN at the lower cutoff and with no new search. Some bare vacancies then gave their electrons to the band, and fell by 0.4 to 1.5 eV (30% of r²SCAN's gap or more), so the small cell can hold forms that a film wouldn't. They were all three neutral ones whose filled level lay within 0.3 eV of the conduction edge, three of 13 from there to 0.7, and seven of nine at +1 within 0.6, but none of 13 deeper forms. With electrons kept at the defect, 39 levels moved by 0.05 eV (root mean square; 4% of that gap), and 81 formation energies by 0.06, but 20 others, in which more than five atoms move over 0.5 Å, by 0.18 (15%). At the same structures, 16 r²SCAN levels differed in VASP by 0.04 eV, and 40 formation energies by 0.07 (root mean squares; 3 and 5% of the gap). From each method's conduction edge, 29 levels lay on average 0.57 eV higher in r²SCAN than in the RPA with G₀W₀'s edge, and 0.40 higher in HSE06 (19 and 14% of G₀W₀'s gap). DD-PBE0's and HISS's differed from the RPA's by 2 and 5% of it (root mean squares), though their gaps are 17% wider. Those tests were made before the hydroxyl was searched at −1. With about twice the starts its energy stayed within 0.05 eV at 17 of 24 sites, fell at six, by up to 0.3 eV (about 25% of r²SCAN's gap), and rose at one, by 0.4. A site then also starts from the whole cell's other minima, which lowered about one in eight, by a median of 0.3 eV and up to 1.2. Others may be missed by as much. In cells eight times as large, 20 forms with two electrons trapped beside one H were relaxed again too. Five of the nine whose filled level lay over r²SCAN's conduction edge or within 0.3 eV of it gave them to the band, but none of 11 deeper ones. With their electrons kept, their levels moved by 0.05 eV (root mean square; 3% of r²SCAN's gap). With the hydroxyl, 13 r²SCAN levels differed in VASP by 0.02 eV (2% of the gap), and 11 lay on average 0.57 eV over the RPA's, HSE06's 0.36 over, DD-PBE0's 0.04 under and HISS's 0.06 over (19, 12, 1 and 2% of G₀W₀'s gap). The correction for images puts its whole charge at the H, which by a model of two point charges lowers its level by about 0.02 eV.", "lab_check": "We found no measured thermodynamic level or formation energy of this defect in an amorphous film, so those and their trends with composition are unchecked. r²SCAN and HSE06 make H a shallow donor in crystalline ZnO, In₂O₃ and β-Ga₂O₃, as H or muonium is observed to be, while DD-PBE0 and HISS put its (+1/−1) level 0.3 eV under β-Ga₂O₃'s conduction edge. In dense amorphous InGaZnO₄ each method makes the lowest H⁺ stabler than the lowest H⁻ up to the conduction edge, in all eight cells, and in HSE06 no neutral atom was stable at any of 58 sites, as measured carriers and muons imply. A hydroxyl beside two trapped electrons, which was searched after that check, is stabler than the cell's lowest H⁺ at the edge in one of them in DD-PBE0 and HISS, and in none in r²SCAN or HSE06. With no bar set, H⁻'s filled level there (at the 50 or so sites where it stood out from the valence band) was on average 27% shallower in HSE06 than a measured state that grows with H but may be OH's, and 3 to 6% deeper in HISS and DD-PBE0. Five of hydrogen's harmonic wavenumbers in crystalline ZnO and In₂O₃ were 5.3% from measured ones in r²SCAN (root mean square, with the stretches' anharmonicity taken out), which just misses our bar of 5%. HSE06's gap of amorphous InGaZnO₄ is 21% under measured ones, and DD-PBE0's and HISS's are 8 to 9% over.", "cell": {"name": "cell 7", "atoms": "In36 Ga12 Zn24 O96", "side_Å": 12.89, "film's_density_g/cm³": 6.19, "defects_per_cm³": "5e+20"}, "table_in_r²SCAN": {"columns": "the O and its metals; and at its lowest minimum, H's distances to that O and to the next in Å, the furthest move of an atom of the film in Å, and the energy. Energies are in eV, over the table's lowest.", "rows": ["72 In3 0.970 2.15 0.2 0.58", "73 InGaZn 0.994 1.81 0.4 0.62", "74 In3Zn 0.982 1.91 0.4 1.09", "75 In2Zn2 1.018 1.57 0.6 0.74", "76 In2GaZn 0.996 1.69 0.4 1.05", "77 In2GaZn 0.991 1.66 0.5 0.99", "78 In3Zn 0.971 2.09 1.2 0.91", "79 InGaZn2 0.984 2.06 0.9 1.34", "80 In4 1.031 1.50 0.6 1.01", "81 In3Zn 0.971 2.10 0.6 0.81", "82 InGaZn2 1.029 1.58 0.7 0.76", "83 InGaZn2 0.990 1.68 0.8 1.07", "84 In3Zn 0.968 2.46 0.7 0.85", "85 In2GaZn 1.037 1.53 0.5 0.99", "86 In4 1.035 1.53 0.8 0.64", "87 In3Zn 1.008 1.55 0.5 0.95", "88 In3Zn 0.992 1.85 0.5 1.27", "89 In2GaZn 0.981 1.82 1.0 1.20", "90 InGaZn2 1.021 1.51 0.6 0.81", "91 In3Zn 0.980 1.98 0.7 1.59", "92 InGaZn 1.001 1.65 0.4 0.81", "93 In2GaZn 1.006 1.62 0.7 0.13", "94 In2Zn2 1.026 1.55 0.6 1.01", "95 In4 0.968 2.21 0.8 0.74", "96 In2Ga 1.014 1.57 0.5 1.00", "97 In4 0.979 2.15 0.5 1.38", "98 In3 1.003 1.66 0.6 0.75", "99 In2GaZn 0.974 2.05 0.7 1.76", "100 In2Zn 1.046 1.45 0.5 0.35", "101 GaZn3 0.976 2.13 1.2 0.97", "102 In2Ga 0.984 1.77 0.9 0.98", "103 In4 0.991 1.75 0.2 0.98", "104 In4 0.992 1.92 0.4 0.94", "105 InGaZn2 0.982 2.07 2.0 1.11", "106 In3Zn 0.979 1.91 0.5 0.70", "107 In4 0.989 1.77 0.6 1.03", "108 In3Zn 0.968 2.41 0.3 0.95", "109 In3Zn 0.981 1.69 0.3 1.04", "110 In4 0.991 1.81 0.6 1.23", "111 In2Zn2 0.981 1.71 1.0 0.78", "112 In3Ga 1.043 1.48 0.7 0.23", "113 In2GaZn 0.984 1.93 0.8 0.89", "114 In3Zn 0.980 2.02 0.4 0.47", "115 In4 0.984 2.03 0.4 1.02", "116 In3Zn 1.017 1.60 0.4 0.92", "117 InGaZn 0.978 2.05 0.4 0.65", "118 In2Zn 0.989 1.89 0.6 0.56", "119 In2GaZn 1.002 1.60 0.9 0.90", "120 In4 0.983 1.92 0.3 1.16", "121 In3Zn 0.992 1.74 0.5 0.97", "122 InGaZn 0.972 2.73 0.2 1.23", "123 In2GaZn 1.028 1.56 0.7 0.90", "124 InZn3 0.967 2.58 0.8 0.63", "125 InGaZn2 1.034 1.51 0.8 0.96", "126 In3 0.994 1.75 0.8 0.53", "127 In3Zn 0.995 1.72 0.6 0.82", "128 In2GaZn 0.989 1.92 0.7 1.28", "129 InGa2 0.982 1.96 0.4 1.32", "130 In2Zn 0.984 2.08 0.9 1.07", "131 InGa2Zn 0.981 2.01 0.9 0.48", "132 In2Zn 0.991 1.74 0.7 0.72", "133 GaZn3 1.014 1.58 0.8 1.29", "134 In2Ga2 1.015 1.56 1.1 0.87", "135 In2Zn2 0.974 2.21 0.8 0.90", "136 InGaZn 1.008 1.71 0.4 0.72", "137 In3Zn 0.981 1.85 0.6 1.09", "138 InGaZn 1.047 1.50 0.4 0.72", "139 In2Zn2 0.973 2.10 2.3 0.00", "140 In3Zn 0.996 1.67 0.9 0.84", "141 InZn2 0.981 1.90 1.0 0.69", "142 Zn3 0.973 1.88 1.1 0.11", "143 InZn2 0.992 1.75 0.5 0.84", "144 InGa2 0.980 2.20 0.2 1.16", "145 In2Ga2 0.992 1.84 0.5 1.52", "146 In2Ga2 1.016 1.61 0.6 1.08", "147 In3Ga 1.072 1.45 0.8 1.61", "148 Ga3 0.995 1.97 0.3 1.72", "149 In2Zn 1.013 1.59 0.3 0.84", "150 In2Ga 1.011 1.62 0.4 0.57", "151 In2Zn2 0.988 1.76 0.8 1.05", "152 In3Zn 0.992 1.76 0.8 0.92", "153 In2Zn 0.997 1.63 0.6 0.79", "154 In2Zn2 0.974 2.42 0.9 1.01", "155 GaZn2 1.004 1.65 0.3 0.82", "156 In2Zn2 0.983 1.85 0.7 1.00", "157 In2Zn2 1.004 1.74 0.4 0.98", "158 InGaZn2 0.981 2.10 2.1 0.96", "159 GaZn2 0.972 2.27 0.5 0.94", "160 In2GaZn 1.019 1.61 0.7 1.13", "161 In3Zn 0.983 2.09 0.9 1.19", "162 In4 1.012 1.56 0.6 0.91", "163 InZn3 0.978 1.98 1.5 0.57", "164 In2Ga 1.039 1.50 0.5 0.90", "165 In3Zn 1.010 1.66 0.7 0.96", "166 InGaZn 0.967 2.42 1.0 1.22", "167 InGaZn 1.064 1.41 0.6 0.38"], "mean_eV": 0.92, "standard_deviation_eV": 0.31, "mean_by_metals_eV": {"In3": "0.62 at 3 sites", "In2Zn": "0.72 at 6 sites", "InGaZn": "0.79 at 8 sites", "In2Zn2": "0.83 at 9 sites", "In2Ga": "0.86 at 4 sites", "In3Zn": "0.96 at 19 sites", "InGaZn2": "1.00 at 7 sites", "In4": "1.00 at 11 sites", "In2GaZn": "1.02 at 11 sites", "In2Ga2": "1.16 at 3 sites"}}, "cell's_gap_eV": {"r²SCAN": 1.17, "HSE06": 2.23, "DD-PBE0": 3.02, "HISS": 3.18, "HSE06, relaxed": 2.19}, "lowest_at_charge_+1": [{"site": "O 139 (In2Zn2)", "its_metals_in_the_perfect_film_(and_how_many_O_each_has)": "Zn at 1.89 Å (4 O), Zn at 1.97 Å (4 O), In at 2.35 Å (6 O), In at 2.40 Å (6 O)", "hydrogen_is": "a hydroxyl", "hydrogen": [{"nearest_O_Å": 0.973, "next_O_Å": 2.11, "between_those_O_Å": 2.91, "nearest_O's_metals": "Zn at 1.92 Å (4 O), Zn at 2.03 Å (5 O), Zn at 2.15 Å (4 O)", "Bader_charge_e": 0.61}], "H's_wavenumbers_cm⁻¹": [3611, 904, 641], "film's_change": {"furthest_move": "O by 2.29 Å", "move_over_0.5_Å": "4 O, 1 Ga and 2 Zn", "bonds_broken": "5 In–O and 4 Zn–O", "bonds_made": "1 In–O and 4 Zn–O"}, "atoms_within_3.5_Å_xyz": "H 0.00 0.00 0.00; O -0.31 0.47 -0.79; O -0.08 0.20 2.10; Zn -2.16 0.08 -1.15; Zn 0.01 2.48 -0.11; O 2.46 -0.12 0.53; Zn 0.96 0.81 -2.35; O -1.30 -2.41 0.50; Zn 1.76 0.90 2.02; Ga 2.31 -1.95 0.63; O -1.56 2.55 0.96; Ga -1.15 1.61 2.48; In -0.73 -1.79 2.54; O 1.50 -2.71 -0.84; O 1.17 2.72 -1.58; O 1.34 2.80 1.39; Ga -0.22 -3.36 -0.64; O 1.22 -2.49 2.04", "formation_energy_eV": {"r²SCAN": -1.52, "HSE06": -1.33, "DD-PBE0": -1.0, "HISS": -1.01, "HSE06, relaxed": -1.24}, "notes": ["This site came from another search of the cell, and was added once this one had ended. No hop from it or form at −1 about it was tried here, so the long-range barrier and D hold only once it's in equilibrium with the other sites. The lowest way out of it that a search at a single site found was 1.32 eV high in r²SCAN."]}, {"site": "O 142 (Zn3)", "its_metals_in_the_perfect_film_(and_how_many_O_each_has)": "Zn at 1.86 Å (4 O), Zn at 1.92 Å (4 O), Zn at 1.96 Å (4 O)", "hydrogen_is": "a hydroxyl", "hydrogen": [{"nearest_O_Å": 0.973, "next_O_Å": 1.88, "between_those_O_Å": 2.76, "nearest_O's_metals": "Zn at 1.87 Å (5 O), Zn at 1.96 Å (4 O)", "Bader_charge_e": 0.58}], "H's_wavenumbers_cm⁻¹": [3554, 1028, 710], "film's_change": {"furthest_move": "Zn by 1.11 Å", "move_over_0.5_Å": "1 Zn", "bonds_broken": "1 Zn–O", "bonds_made": "2 Zn–O"}, "atoms_within_3.5_Å_xyz": "H 0.00 0.00 0.00; O -0.16 0.63 -0.73; O 0.41 -0.32 1.81; Zn -0.92 2.06 0.37; Zn 1.51 0.98 -1.50; Zn 0.86 -2.12 1.21; O -2.41 0.73 0.65; Ga 1.30 1.23 2.16; In -1.57 -0.62 2.27; O 2.49 1.30 0.73; O 2.01 -2.09 -0.41; O -1.06 -2.49 1.40; Zn 0.80 -2.20 -2.05; O 0.98 -0.56 -2.99; O -0.06 2.55 2.07; Zn -3.10 0.35 -1.20", "formation_energy_eV": {"r²SCAN": -1.41, "HSE06": -1.32, "DD-PBE0": -0.99, "HISS": -1.04, "HSE06, relaxed": -1.26}}, {"site": "O 142 (Zn3)", "its_metals_in_the_perfect_film_(and_how_many_O_each_has)": "Zn at 1.86 Å (4 O), Zn at 1.92 Å (4 O), Zn at 1.96 Å (4 O)", "hydrogen_is": "a hydroxyl", "hydrogen": [{"nearest_O_Å": 0.968, "next_O_Å": 2.09, "between_those_O_Å": 3.06, "nearest_O's_metals": "Zn at 1.88 Å (5 O), Zn at 1.96 Å (4 O)", "Bader_charge_e": 0.58}], "H's_wavenumbers_cm⁻¹": [3647, 963, 637], "film's_change": {"furthest_move": "Zn by 1.14 Å", "move_over_0.5_Å": "1 Zn", "bonds_broken": "1 Zn–O", "bonds_made": "2 Zn–O"}, "atoms_within_3.5_Å_xyz": "H 0.00 0.00 0.00; O 0.63 0.44 0.59; O -1.46 -0.67 -1.35; Zn 2.22 0.93 -0.27; Zn -0.19 1.96 1.52; O 1.67 -0.56 -1.81; Zn -2.51 0.38 -0.07; O -1.74 0.71 1.77; Zn 1.53 -2.24 -0.89; In -0.09 -0.20 -2.86; O -0.14 -3.13 -0.48; O 0.02 1.96 -2.60; Ga -1.72 -2.50 -1.31; Zn 1.58 -2.02 2.34", "formation_energy_eV": {"r²SCAN": -1.37, "HSE06": -1.3, "DD-PBE0": -0.98, "HISS": -1.07, "HSE06, relaxed": -1.24}}], "lowest_H⁻_at_charge_−1,_from_152_starts": [{"hydrogen_is": "H on metal", "hydrogen": [{"nearest_O_Å": 2.769, "its_metals": "Zn at 1.64 Å (3 O), Zn at 1.79 Å (4 O)", "Bader_charge_e": -0.42}], "H's_wavenumbers_cm⁻¹": [1487, 903, 583], "film's_change": {"furthest_move": "O by 1.16 Å", "move_over_0.5_Å": "4 O and 1 In", "bonds_broken": "2 In–O and 3 Zn–O", "bonds_made": "2 In–O and 1 Zn–O"}, "atoms_within_3.5_Å_xyz": "H 0.00 0.00 0.00; Zn -1.62 -0.14 -0.17; Zn 1.17 0.41 -1.29; O -1.73 -0.77 -2.02; O 1.48 2.28 -0.63; Zn 0.38 2.80 0.85; O -1.13 2.19 1.84; O 1.33 -1.13 -2.56; O 0.32 -0.11 3.12; O 2.88 -0.44 1.50; O -3.05 1.23 -0.13; O 0.30 1.43 -2.98; O -0.90 -2.90 1.56; O -3.12 -1.38 0.31", "formation_energy_eV": {"r²SCAN": 0.58, "HSE06": 0.48, "DD-PBE0": 0.13, "HISS": 0.02, "HSE06, relaxed": 0.48}}, {"hydrogen_is": "H on metal", "hydrogen": [{"nearest_O_Å": 2.744, "its_metals": "Zn at 1.64 Å (3 O), Zn at 1.71 Å (3 O)", "Bader_charge_e": -0.4}], "H's_wavenumbers_cm⁻¹": [1480, 1112, 554], "film's_change": {"furthest_move": "O by 1.06 Å", "move_over_0.5_Å": "2 O", "bonds_broken": "1 In–O and 2 Zn–O", "bonds_made": "1 In–O"}, "atoms_within_3.5_Å_xyz": "H 0.00 0.00 0.00; Zn -1.61 -0.17 -0.27; Zn 0.92 0.38 -1.39; O -1.55 -0.79 -2.12; O 1.61 2.14 -0.82; Zn 0.52 2.72 0.70; O -1.05 2.17 1.65; O 0.39 -0.10 2.97; O 1.46 -1.04 -2.61; O 2.90 -0.43 1.29; O -3.03 1.19 -0.28; O -0.86 -2.92 1.40; O -3.09 -1.42 0.14; O 0.36 1.45 -3.12", "formation_energy_eV": {"r²SCAN": 0.73, "HSE06": 0.64, "DD-PBE0": 0.29, "HISS": 0.22, "HSE06, relaxed": 0.48}, "notes": ["Converging it again in HSE06 moved an atom by 0.7 Å, to another structure, whose energy is the one given."]}], "level_(+1/−1)_with_H⁻_alone_at_−1,_from_the_conduction_edge_eV": {"r²SCAN": 1.05, "HSE06": 0.91, "DD-PBE0": 0.56, "HISS": 0.55, "HSE06, relaxed": 0.87}, "methods_agree_on_its_sign": true, "lowest_hydroxyls_beside_two_trapped_electrons_at_charge_−1,_from_405_starts": [{"hydrogen_is": "a hydroxyl", "hydrogen": [{"nearest_O_Å": 0.967, "next_O_Å": 2.14, "between_those_O_Å": 3.1, "nearest_O's_metals": "Zn at 1.88 Å (5 O), Zn at 1.96 Å (4 O)", "Bader_charge_e": 0.57}], "trapped_electrons": {"of_the_highest_filled_level": "In with 4 O has 21% (and gains 0.64 e), In with 5 O has 14% (and gains 0.40 e)", "closest_of_those_metals": "In–In at 2.97 Å, against 3.69 in the perfect film"}, "H's_wavenumbers_cm⁻¹": [3673, 941, 573], "film's_change": {"furthest_move": "O by 1.97 Å", "move_over_0.5_Å": "2 O and 1 Zn", "bonds_broken": "1 In–O and 2 Zn–O", "bonds_made": "3 Zn–O"}, "atoms_within_3.5_Å_xyz": "H 0.00 0.00 0.00; O 0.63 0.44 0.59; O -1.50 -0.66 -1.38; Zn 2.25 0.89 -0.22; Zn -0.19 1.92 1.58; O 1.72 -0.56 -1.76; Zn -2.51 0.41 -0.11; O -1.78 0.77 1.70; In -0.05 -0.24 -2.82; Zn 1.64 -2.24 -0.83; O -0.10 -3.04 -0.56; O 0.05 1.93 -2.54; Ga -1.71 -2.50 -1.26; In -1.03 -0.91 3.10; O 1.07 -0.66 3.18; O -0.10 3.45 0.40", "formation_energy_eV": {"r²SCAN": 0.22, "HSE06": -0.01, "DD-PBE0": -0.35, "HISS": -0.32, "HSE06, relaxed": -0.02}, "notes": ["Here, in r²SCAN, the highest filled level lies over the conduction edge or within 0.3 eV of it, so in a larger cell the band may take its electrons.", "The film doesn't go back once this form is undone, but in r²SCAN stays 0.24 eV over where it began, which could hide a gain of its own."]}, {"hydrogen_is": "a hydroxyl", "hydrogen": [{"nearest_O_Å": 0.972, "next_O_Å": 2.11, "between_those_O_Å": 2.91, "nearest_O's_metals": "Zn at 1.93 Å (5 O), Zn at 1.96 Å (3 O)", "Bader_charge_e": 0.59}], "trapped_electrons": {"of_the_highest_filled_level": "In with 4 O has 20% (and gains 0.72 e), Zn with 3 O has 15% (and gains 0.30 e)", "closest_of_those_metals": "In–Zn at 2.56 Å, against 3.28 in the perfect film"}, "H's_wavenumbers_cm⁻¹": [3608, 979, 619], "film's_change": {"furthest_move": "O by 1.90 Å", "move_over_0.5_Å": "3 O and 3 Zn", "bonds_broken": "2 In–O and 4 Zn–O", "bonds_made": "1 In–O and 3 Zn–O"}, "atoms_within_3.5_Å_xyz": "H 0.00 0.00 0.00; O 0.15 0.85 -0.45; O -1.63 -1.13 0.73; O 1.07 -0.37 2.08; Zn -0.61 2.28 0.65; Zn 1.96 1.05 -1.09; Zn -2.42 -0.03 -0.64; In -0.82 -0.84 2.63; Zn 1.64 -2.11 1.48; O 1.47 -0.44 -2.65; O -1.85 -0.67 -2.42; Zn 1.40 -2.15 -1.81; Ga 1.81 1.27 2.32; O -0.31 -3.00 -1.45; O 2.66 -2.02 -0.21; O 2.98 1.36 0.86", "formation_energy_eV": {"r²SCAN": 0.32, "HSE06": 0.03, "DD-PBE0": -0.32, "HISS": -0.35, "HSE06, relaxed": 0.0}, "notes": ["The film doesn't go back once this form is undone, but in r²SCAN stays 2.02 eV over where it began, which could hide a gain of its own."]}, {"hydrogen_is": "a hydroxyl", "hydrogen": [{"nearest_O_Å": 0.974, "next_O_Å": 1.88, "between_those_O_Å": 2.83, "nearest_O's_metals": "Zn at 1.89 Å (4 O), Zn at 1.96 Å (5 O)", "Bader_charge_e": 0.6}], "trapped_electrons": {"of_the_highest_filled_level": "In with 4 O has 21% (and gains 0.70 e), Zn with 3 O has 17% (and gains 0.34 e)", "closest_of_those_metals": "In–Zn at 2.76 Å, against 3.44 in the perfect film"}, "H's_wavenumbers_cm⁻¹": [3534, 998, 725], "film's_change": {"furthest_move": "O by 3.90 Å", "move_over_0.5_Å": "5 O and 3 In", "bonds_broken": "3 In–O and 5 Zn–O", "bonds_made": "4 In–O and 4 Zn–O"}, "atoms_within_3.5_Å_xyz": "H 0.00 0.00 0.00; O -0.26 -0.14 -0.93; O 0.01 0.07 1.88; Zn -2.12 -0.02 -1.20; Zn 0.89 0.61 -2.34; O 2.60 -0.38 0.50; Zn 1.84 0.87 1.76; Ga -1.08 1.47 2.24; O -1.55 2.38 0.73; O -1.29 -2.80 0.52; In -0.68 -1.91 2.44; O 0.98 2.54 -1.66; Zn -0.25 3.18 -0.34; Ga 2.36 -2.18 0.56; O 1.58 -2.97 -0.89", "formation_energy_eV": {"r²SCAN": 0.53, "HSE06": 0.35, "DD-PBE0": 0.02, "HISS": 0.14, "HSE06, relaxed": 0.33}, "notes": ["Here, in r²SCAN, the highest filled level lies over the conduction edge or within 0.3 eV of it, so in a larger cell the band may take its electrons.", "The film doesn't go back once this form is undone, but in r²SCAN stays 1.37 eV over where it began, which could hide a gain of its own."]}], "that_level_with_the_lower_of_H⁻_and_a_hydroxyl_beside_two_trapped_electrons_eV": {"r²SCAN": 0.87, "HSE06": 0.66, "DD-PBE0": 0.33, "HISS": 0.36, "HSE06, relaxed": 0.62}, "methods_agree_on_that_one's_sign": true, "note_on_it": "In r²SCAN it rests on a shallow trap, whose electrons the band may take in a larger cell.", "notes": ["The defect was undone at 85 minima of charge +1, and the film gained under 0.05 eV at each, in r²SCAN."], "run_times": ["rough r²SCAN relaxations of a search, in our DFT code, 55 runs (168 to 169 atoms): 68 to 530 s each on 8 vCPUs (AMD EPYC).", "r²SCAN single points at the search's sites, with the search for lower states, in our DFT code, 4 runs (169 atoms): 86 to 124 s each on one H200.", "rough r²SCAN relaxations of a search, in our DFT code (169 atoms): 9 s on one H100.", "r²SCAN single points at the search's sites, with the search for lower states, in our DFT code (169 atoms): 12 s on one H100.", "rough r²SCAN relaxations of a search, in our DFT code, 20 runs (169 atoms): 14 to 57 s each on one H200.", "r²SCAN relaxation and single point, in our DFT code, 9 runs (168 to 169 atoms): 12 to 18 s each on one H200.", "single points in HSE06, DD-PBE0, HISS, with the search for lower states, in our DFT code, 18 runs (168 to 169 atoms): 38 to 58 s each on one H200.", "HSE06 relaxation and single point, in our DFT code, 9 runs (168 to 169 atoms): 21 to 38 s each on one H200.", "single points in HSE06, DD-PBE0, HISS, with the search for lower states, in our DFT code, 14 runs (168 to 169 atoms): 39 to 58 s each on one H100.", "single points in r²SCAN, HSE06, DD-PBE0, HISS, with the search for lower states, in our DFT code (168 atoms): 132 s on one H200.", "single points in HSE06, with the search for lower states, in our DFT code (168 atoms): 43 s on one H200.", "the whole cell's rough r²SCAN force constants, by finite differences, in our DFT code, 17 runs (169 atoms): 132 to 190 s each on one H200.", "r²SCAN saddle search and single point, in our DFT code, 11 runs (169 atoms): 14 to 24 s each on one H200.", "HSE06 saddle search and single point, in our DFT code, 11 runs (169 atoms): 29 to 51 s each on one H200.", "the molecule H₂ in each method, in our DFT code (2 atoms): 46 s on one H200.", "r²SCAN saddle search and single point, in our DFT code, 6 runs (169 atoms): 321 to 397 s each on 8 vCPUs (Intel Xeon).", "HSE06 saddle search and single point, in our DFT code, 6 runs (169 atoms): 33 to 72 s each on one H100.", "the whole cell's rough r²SCAN force constants, by finite differences, in our DFT code, 7 runs (169 atoms): 144 to 171 s each on one H100.", "r²SCAN relaxation and single point, in our DFT code, 3 runs (168 to 169 atoms): 17 to 21 s each on one H100.", "HSE06 relaxation and single point, in our DFT code, 4 runs (169 atoms): 26 to 32 s each on one H100.", "r²SCAN force constants by finite differences, in our DFT code, 8 runs (169 atoms): 11 to 23 s each on one H200.", "r²SCAN force constants by finite differences, in our DFT code (169 atoms): 21 s on one H100.", "rough r²SCAN relaxations of a search, in our DFT code, 107 runs (168 to 169 atoms): 95 to 2,597 s each on 4 vCPUs (AMD EPYC, Intel Xeon).", "r²SCAN relaxation and single point, in our DFT code, 6 runs (168 to 169 atoms): 255 to 859 s each on 8 vCPUs (Intel Xeon).", "r²SCAN force constants by finite differences, in our DFT code, 3 runs (169 atoms): 359 to 374 s each on 8 vCPUs (AMD EPYC)."]}